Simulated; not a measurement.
{"formula": "Mg3ZnO4", "space_group": "Pmmm", "property": "point defect", "of": {"defect": "interstitial H"}, "method": {"name": "r²SCAN supercell at one k-point, searched from several starting structures in PBEsol, corrected for its size, and set against HSE06's band edges", "program": "VASP 6.6.1, with our DFT code for the band edges and the permittivity, and pydefect 0.10.1 for the correction"}, "notes": ["Charges from +1 to −1 were calculated, in a supercell of 96 atoms whose images lie 10.3 Å apart. There, at one mean-value k-point, away from Γ, VASP relaxed twelve defect structures with PBEsol, and then, with r²SCAN, the best at each charge that the defect held. A relaxation stops, often at its first step in the second functional, once it is predicted to gain under 4 meV more in the first or 8 meV in the second, and that gain is counted. One that runs out of steps may have up to 50 meV left. The size correction (after Kumagai and Oba) uses a static permittivity of 11.9 to 13.0 by axis.", "Only its likeliest places were calculated, so a lower one may have been missed. Only the nearest neighbours are listed, so longer bonds may be left out. HSE06 often makes so wide a gap too narrow, by a few tenths of an eV or, in the widest, by over 2 eV, so levels may lie further from one edge or both than is given, and one just inside the true gap may be missed. The edges' error also passes into the formation energies of charged states, and of those with a shallow or localised carrier.", "The remaining notes are on the crystal's structure and ground state.", "The gap in r²SCAN is typically 20 to 30% too narrow, by our tests."], "caution": "Some of these results are doubtful; see the notes after them.", "structure": {"cell": {"a": 2.988, "b": 4.219, "c": 5.968}, "sites": [["Mg", "1a", 0, 0, 0], ["Mg", "2t", 0.5, 0.5, 0.2501], ["Zn", "1c", 0, 0, 0.5], ["O", "1e", 0, 0.5, 0], ["O", "1g", 0, 0.5, 0.5], ["O", "2s", 0.5, 0, 0.2447]], "relaxed_in": "r²SCAN", "starting_structure": "a calculated one from the Alexandria database"}, "values": {"host_band_gap_eV": 4.88, "stable_charges": null, "transition_levels": [{"charges": "+1/0", "above_valence_band_eV": null, "below_conduction_band_eV": null}, {"charges": "0/-1", "above_valence_band_eV": null, "below_conduction_band_eV": null}], "formation_energy_with_fermi_level_at_valence_band_top_eV": {"+1": -0.58, "0": null, "-1": 7.77}, "formation_energy_with_fermi_level_in_mid_gap_eV": 1.86, "growth_for_these_energies": {"favours_the_defect": "most", "chemical_potentials_from_elements_at_0_K_eV": {"H": -0.71}, "in_equilibrium_with": ["H₂ gas at 1000 K and 1 bar"]}, "unpaired_electrons": {"+1": 0, "0": 1, "-1": 0}}, "ground_state": {"method": "r²SCAN", "program": "our DFT code", "energy_above_hull_meV_per_atom": 23, "magnetic_order": "none"}, "notes_on_the_results": {"notes": ["Aligned by the mean electrostatic potential, HSE06's valence-band top lies 0.97 eV below r²SCAN's, and its conduction-band bottom 0.17 eV above r²SCAN's, whose gap is 3.74 eV with the supercell's settings. Unless it is said below, a deep level stays put while those edges move, so its depth changes by that edge's shift.", "The charges' crossing (+1/−1) lies 4.17 eV above the valence-band top.", "At a charge of +1, it has 1 O at 0.96 Å. At a charge of −1, it has 2 Zn at 1.67 Å and 2 Mg at 1.90 Å. At a charge of 0 the defect has the localised electron. 26% of its orbital is on one Zn, with 32% in all on two O and 10% on one H nearby. The Zn's 5 bonds to O, of 1.95 to 2.19 Å, change by between −0.03 and +0.12 Å. Another bond of 0.96 Å, between one H and one O, lengthens by 0.20 Å.", "The following capture's numbers are only for information, and aren't settled, since the energy of one of its two charges isn't. At a charge of 0 the defect can capture a hole from the valence-band top, which frees 4.05 eV. The atoms then move, by 2.6 amu^½ Å in mass-weighted distance, and give 1.80 eV to phonons, so the emission peaks at 2.25 eV. Of that relaxation, 0.42 eV is the correction for the cell's size, mostly for the ions' polarisation beyond it. The motion and its forces are only those within the cell. By the forces that set off that motion, the phonons' mean energy is 175 meV, and so the Huang–Rhys factor is 10. That makes the band 1.32 eV wide at half its height in the cold, and 1.32 eV at 300 K. The two states' parabolas cross 0.71 eV up, which is the classical barrier to capture without light. Any error in HSE06's gap passes into these energies.", "At a charge of 0 the electron is loosely trapped. In our tests such ones came out up to 1.1 eV deeper than in HSE06, so that charge's energy and levels aren't settled.", "These numbers aren't settled, and are only for information. The charges that came out stable are +1, 0 and −1. With the Fermi level at the valence-band top, the formation energy came out at 3.48 eV at a charge of 0. A localised carrier's energy is from an orbital of the distorted cell without it, and moves with its band edge from r²SCAN to HSE06. Counted from the valence-band top, the runs put the level (+1/0) at 4.05 eV and the level (0/−1) at 4.29 eV.", "H₂ is taken as no richer than at 1000 K and 1 bar, and all else is at 0 K. Steam and hydrogen's other gaseous compounds are counted only as solids at 0 K, so in a crystal that hydrogen reduces easily the true formation energy is higher. With the Fermi level less than 0.58 eV above the valence-band top its energy is below zero, so it would form until it had pushed the Fermi level back.", "Another form of this crystal is 1 meV per atom lower, so this one may be unstable to a distortion that this supercell can't hold."], "on_the_method": {"known_error": "This sort of defect wasn't checked systematically, but donors' levels deeper than 0.1 eV were 0.4 eV from measured ones on average, and anion vacancies' 0.6 eV; formation energies were 0.5 eV off for Schottky and Frenkel pairs, nearly all in halides, and a like calculation of neutral oxygen vacancies was 0.8 eV off."}}, "run_times": {"this_property": ["Our DFT code, r²SCAN single point (8 atoms, 120 k-points): 6 s on 4 vCPUs (AMD EPYC).", "Our DFT code, HSE06 single point with band energies (8 atoms, 108 k-points, bands at 4 k-points): 30 s on 16 vCPUs (AMD EPYC).", "Our DFT code, r²SCAN single point with band energies (8 atoms, 256 k-points, bands at 4 k-points): 6 s on 4 vCPUs (AMD EPYC).", "Our DFT code, r²SCAN DFPT Γ-point phonons, permittivity and Born charges with their ground state (8 atoms, 120 k-points, further k-points of its own for the field's response): 13 s on 16 vCPUs (AMD EPYC).", "pydefect, finite-size charge corrections, 18 runs: 2 to 4 s each on 4 vCPUs, summing to 40 s.", "Its runs, timed or not, include those on the perfect crystal, and any on an element, but not those behind its hull of competing phases."]}}